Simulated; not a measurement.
{"formula": "ZnTe", "space_group": "F-43m", "property": "the optical frequencies, with the atoms that move in each", "method": {"name": "lattice dynamics at Γ, starting from the crystal as relaxed in vdW-DF2", "program": "VASP 6.6.1", "run_in": "vdW-DF2", "as_run": ["VASP calculated the vibrations at Γ from displacements in vdW-DF2, for the relaxed crystal."], "in_general": "The harmonic frequencies at the zone centre of the primitive cell are calculated in the ground state's own method and magnetic order, for a metal or an insulator. They leave out the longitudinal shift, anharmonicity and the rest of the zone, so they can't show that a crystal is stable. Against 15 or more crystals' measurements, r²SCAN's and HSE06's highest frequency was typically 2 or 3% off, more if soft. Our DFT code gives the force constants, or VASP the forces on displaced atoms, from which our own scripts take them. The scripts impose the crystal's symmetry and the acoustic sum rule, and find the modes."}, "notes": ["VASP calculated the vibrations at Γ from displacements in vdW-DF2, for the relaxed crystal."], "values": {"lowest_optical_vibration_at_Γ_in_cm⁻¹": 148, "highest_vibration_at_Γ_without_the_longitudinal_shift_in_cm⁻¹": 148}, "structure": {"cell": {"a": 6.364}, "sites": [["Zn", "4a", 0, 0, 0], ["Te", "4c", 0.25, 0.25, 0.25]], "relaxed_in": "vdW-DF2", "starting_structure": "a measured one from the Crystallography Open Database"}, "notes_on_the_results": {"notes": ["Optical vibrations at Γ in cm⁻¹: 148 (×3). Its kinetic energy is 66% Zn and 34% Te. In a polar crystal these are the transverse frequencies.", "Each element's frequency in cm⁻¹, if one of its atoms moved in every primitive cell, all in step, with the other atoms held, as a root mean square over sites and directions: Zn 121 and Te 86. The root mean square of all the frequencies at Γ, with the three acoustic ones as zero, is 105 cm⁻¹."]}, "run_times": {"this_calculation": ["VASP, vdW-DF2 forces in one displaced cell for Γ phonons, 2 runs (2 atoms, 9×9×9 k-mesh): 35 to 43 s each on 16 vCPUs."]}}